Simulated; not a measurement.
{"formula": "MgGeO3", "space_group": "Cmcm", "property": "point defect", "of": {"defect": "O vacancy", "site": ["O", "8f", 0, 0.3691, 0.5599]}, "method": {"name": "r²SCAN supercell at one k-point, searched from several starting structures in PBEsol, corrected for its size, and set against HSE06's band edges", "program": "VASP 6.6.1, with our DFT code for the band edges and the permittivity, and pydefect 0.10.1 for the correction", "known_error": "Seven anion vacancies' levels were 0.6 eV from measured ones on average; formation energies were 0.5 eV off for Schottky and Frenkel pairs, nearly all in halides, and a like calculation of neutral oxygen vacancies was 0.8 eV off."}, "notes": ["Charges from +2 to −2 were calculated, in a supercell of 120 atoms whose images lie 10.9 Å apart. There, at one mean-value k-point, away from Γ, VASP relaxed twelve defect structures with PBEsol, and then, with r²SCAN, the best at each charge that the defect held. A relaxation stops, often at its first step in the second functional, once it is predicted to gain under 4 meV more in the first or 8 meV in the second, and that gain is counted. One that runs out of steps may have up to 50 meV left. The size correction (after Kumagai and Oba) uses a static permittivity of 11 to 36 by axis. Of two sites it is on the one that is lowest at a charge of +2, by 0.03 eV in PBEsol. Its other charges were started only there, and on another site its levels may differ.", "The remaining notes are on the crystal's structure and ground state.", "The gap in r²SCAN is typically 20 to 30% too narrow, by our tests."], "caution": "Some of these results are doubtful; see the notes after them.", "structure": {"cell": {"a": 2.809, "b": 9.342, "c": 6.931}, "sites": [["Mg", "4c", 0, 0.26, 0.25], ["Ge", "4a", 0, 0, 0], ["O", "4c", 0, 0.9169, 0.25], ["O", "8f", 0, 0.3691, 0.5599]], "relaxed_in": "r²SCAN", "starting_structure": "a calculated one from the Materials Project"}, "values": {"host_band_gap_eV": 4.73, "stable_charges": [2, 0, -2], "further_charges_may_be_stable": true, "transition_levels": [{"charges": "+2/0", "above_valence_band_eV": 2.99, "below_conduction_band_eV": 1.74}, {"charges": "0/-2", "above_valence_band_eV": 4.54, "below_conduction_band_eV": 0.19}], "formation_energy_with_fermi_level_at_valence_band_top_eV": {"+2": -3.94, "+1": -0.82, "0": 2.05, "-1": 6.6, "-2": 11.13}, "formation_energy_with_fermi_level_in_mid_gap_eV": 0.79, "growth_for_these_energies": {"favours_the_defect": "most", "chemical_potentials_from_elements_at_0_K_eV": {"O": -2.73}, "in_equilibrium_with": ["the phases into which the crystal would decompose, in its place", "elemental Ge", "solid GeO₂ from the Materials Project"]}, "opposite_growth": {"chemical_potentials_from_elements_at_0_K_eV": {"O": -1.1}, "in_equilibrium_with": ["the phases into which the crystal would decompose, in its place", "O₂ gas at 1000 K and 1 bar"], "adds_to_formation_energy_eV": 1.63}, "capture_of_a_carrier": {"charge_before": 0, "captures": "hole", "zero_phonon_line_eV": 2.87, "relaxation_energy_eV": 1.37, "mean_phonon_energy_meV": 57, "huang_rhys_factor": 24.2, "classical_barrier_to_nonradiative_capture_eV": 0.41, "emission_peak_if_radiative_eV": 1.5, "emission_width_at_300_K_eV": 0.74}}, "ground_state": {"method": "r²SCAN", "program": "our DFT code", "energy_above_hull_meV_per_atom": 140, "magnetic_order": "none"}, "notes_on_the_results": {"notes": ["Aligned by the mean electrostatic potential, HSE06's valence-band top lies 0.85 eV below r²SCAN's, and its conduction-band bottom 0.23 eV above r²SCAN's, whose gap is 3.65 eV with the supercell's settings. Unless it is said below, a deep level stays put while those edges move, so its depth changes by that edge's shift.", "The level (+2/0) takes more than one electron at once (negative U), and there the charge +1 lies 0.12 eV higher. The level (0/−2) takes more than one electron at once, but there the charge −1 lies 0.01 eV higher, so near that a negative U isn't shown.", "At a charge of +2, its 2 nearest Ge (at first 1.91 Å away) move about 0.25 Å outwards, and its 2 nearest Mg (at first 2.27 Å away) move about 0.2 Å outwards. At a charge of 0, its 2 nearest Ge (at first 1.91 Å away) move about 0.1 Å inwards, and its 2 nearest Mg (at first 2.27 Å away) move about 0.15 Å outwards. At a charge of −2, its 2 nearest Ge (at first 1.91 Å away) move about 0.2 Å inwards, and its 2 nearest Mg (at first 2.27 Å away) move about 0.05 Å outwards.", "These energies put the crystal 132 meV per atom above its competing phases of other formulas, so it is taken as level with them, which narrows the chemical potentials' range or fixes them.", "At a charge of 0 the defect can capture a hole from the valence-band top, which frees 2.87 eV. The atoms then move, by 2.6 amu^½ Å in mass-weighted distance, and give 1.37 eV to phonons, so the emission peaks at 1.50 eV. Of that relaxation, 0.41 eV is the correction for the cell's size, mostly for the ions' polarisation beyond it. The motion and its forces are only those within the cell. By the forces that set off that motion, the phonons' mean energy is 57 meV, and so the Huang–Rhys factor is 24. That makes the band 0.66 eV wide at half its height in the cold, and 0.74 eV at 300 K. The two states' parabolas cross 0.41 eV up, which is the classical barrier to capture without light. Any error in HSE06's gap passes into these energies. This capture is at the level (+1/0), 2.87 eV above the valence-band top and 1.86 eV below the conduction-band bottom. That isn't among the levels above, since the state at a charge of +1 misses being stable by 0.12 eV where it comes nearest. In that state, with one unpaired electron and 51% of the atoms' spin on one O and two Ge, its 2 nearest Ge (at first 1.91 Å away) move about 0.05 Å outwards, and its 2 nearest Mg (at first 2.27 Å away) move about 0.2 Å outwards. Stiff modes rule the phonons' mean energy, so the Huang–Rhys factor is a lower bound. The hole is taken from its band's edge, though by this method it first traps itself in this crystal, by 0.98 eV, which would lower the zero-phonon line by as much. In our tests in GaN, this method's emission peaks were 0.15 to 0.9 eV too low.", "That near the conduction-band bottom, and at so high a charge, (0/−2) may not lie in the gap at all, given the error of the correction for the cell's size.", "O₂ is taken as no richer than at 1000 K and 1 bar, and all else is at 0 K. With the Fermi level less than 1.97 eV above the valence-band top its energy is below zero, so it would form until it had pushed the Fermi level back. No growth is in equilibrium with so unstable a crystal. Its own atoms' chemical potentials are on average 0.13 eV higher than those that are used, and one element's may be many times that, which would shift the formation energies, but not the levels.", "The level (0/−2) lies inside r²SCAN's own conduction band, and would leave the gap if it moved with that edge to HSE06's. HSE06 often makes so wide a gap too narrow, by a few tenths of an eV or, in the widest, by over 2 eV, so levels may lie further from one edge or both than is given, and one just inside the true gap may be missed. The edges' error also passes into the formation energies of charged states, and of those with a shallow or localised carrier.", "The remaining notes are on the crystal's structure and ground state.", "The crystal lies 140 meV per atom above another structure of this formula, a measured one (COD 9000963) in space group C2/c."]}, "run_times": {"this_property": ["Our DFT code, r²SCAN single point (10 atoms, 120 k-points): 8 s on 4 vCPUs (AMD EPYC).", "Our DFT code, HSE06 single point with band energies (10 atoms, 81 k-points, bands at 4 k-points): 24 s on 16 vCPUs (AMD EPYC).", "Our DFT code, r²SCAN single point with band energies (10 atoms, 300 k-points, bands at 4 k-points): 18 s on 4 vCPUs (AMD EPYC).", "Our DFT code, r²SCAN DFPT Γ-point phonons, permittivity and Born charges with their ground state (10 atoms, 120 k-points, further k-points of its own for the field's response): 12 s on 16 vCPUs (AMD EPYC).", "pydefect, finite-size charge corrections, 16 runs: 2 to 4 s each on 4 vCPUs (AMD EPYC), summing to 44 s.", "Its runs, timed or not, include those on the perfect crystal, and any on an element, but not those behind its hull of competing phases."]}}